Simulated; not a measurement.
{"formula": "Sr3AgAl4", "space_group": "Pmmn", "property": "electric field gradients and quadrupole couplings", "method": {"name": "r²SCAN", "program": "dft", "known_error": "In our tests on 74 crystals, 83 quadrupole couplings of various elements lay typically 10% from the measured ones, and within 25% four times in five, though small ones can be far off."}, "notes": ["The gradients are for atoms at rest. Vzz is the tensor's principal value of largest size. A coupling is the size of eQVzz/h, for the isotope's tabulated quadrupole moment Q (Stone, IAEA, INDC(NDS)-0833, 2021). A site's number counts its element's sites in the structure's order."], "caution": "Some of these results are doubtful; see the notes after them.", "structure": {"origin_choice": 2, "cell": {"a": 5.932, "b": 12.258, "c": 6.327}, "sites": [["Sr", "2a", 0.25, 0.25, 0.0348], ["Sr", "4e", 0.25, 0.5066, 0.6908], ["Ag", "2b", 0.25, 0.75, 0.8174], ["Al", "4e", 0.25, 0.6363, 0.1885], ["Al", "4f", 0.0038, 0.25, 0.5357]], "relaxed_in": "r²SCAN", "starting_structure": "a calculated one from the Alexandria database"}, "values": {"sites": {"Sr1": {"Vzz_1e21_V_per_m2": 11.2, "asymmetry": 0.62, "isotope": "87Sr", "quadrupole_coupling_size_MHz": 82.8, "highest_NQR_line_MHz": 13.4}, "Sr2": {"Vzz_1e21_V_per_m2": -4.94, "asymmetry": 0.59, "isotope": "87Sr", "quadrupole_coupling_size_MHz": 36.4, "highest_NQR_line_MHz": 5.9}, "Ag": {"Vzz_1e21_V_per_m2": -12.0, "asymmetry": 0.75}, "Al1": {"Vzz_1e21_V_per_m2": -0.59, "asymmetry": 0.72, "Vzz_axis": "at 34° to its shortest bond (to Al)", "isotope": "27Al", "quadrupole_coupling_size_MHz": 2.09, "highest_NQR_line_MHz": 0.58}, "Al2": {"Vzz_1e21_V_per_m2": 1.37, "asymmetry": 0.87, "Vzz_axis": "towards a neighbouring Al", "isotope": "27Al", "quadrupole_coupling_size_MHz": 4.86, "highest_NQR_line_MHz": 1.31}}}, "ground_state": {"method": "r²SCAN", "program": "dft", "energy_above_hull_meV_per_atom": 44, "magnetic_order": "none"}, "notes_on_the_results": {"notes": ["By Löwdin's projections, Al1's p orbital along the axis of Vzz holds 0.82 electrons, and the two across it 0.79 each on average; Al2's p orbital along the axis of Vzz holds 0.69 electrons, and the two across it 0.82 each on average. These counts move charge from anions to cations, so they compare only between sites with like neighbours, and to about 0.03 electron. In our tests an imbalance of under 0.2 electron followed the gradient poorly.", "At Sr1, Sr2 and Ag, a coarser mesh of k-points may change the gradient by up to a quarter, or by 0.04 × 10²¹ V/m² where it is small.", "Where the asymmetry is near 1, Vzz's sign and axis say little."]}, "run_times": {"this_property": ["r²SCAN single point with electric field gradients, 2 runs (16 atoms): 11 s (432 k-points) and 12 s (196 k-points) on 16 vCPUs (AMD EPYC).", "r²SCAN single point (16 atoms, 196 k-points): 8 s on 16 vCPUs (AMD EPYC).", "Together these used 8.3 vCPU-minutes."]}}